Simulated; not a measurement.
{"fragment": "RuH2(PF3)2", "formula": "RuP2H2F6", "face": "RuAl(110)", "about": "Part of a network of reactions for the thermal atomic layer deposition of RuAl on itself. The slab was cut from the crystal at rev-vdW-DF2's lattice (a = 2.993 Å), and is 6.3 Å thick, with its lowest 50% of atoms held and Al and Ru outermost. In rev-vdW-DF2 its surface energy is 42% above that of the lowest face that was tried, (100), at chemical potentials midway between those of the film's equilibria with its two neighbouring solids. In rev-vdW-DF2's tests of this slab with Cl, CO and an adatom, a finer k-mesh than the energies' moved an energy of adsorption by up to 0.007 eV (0.4%), a wider cell (where the site was the same) by 0.01 eV (0.6%), and more held layers by 0.05 eV (2.7%), where the percentages are of those energies' mean size. The clean slab has no moment in rev-vdW-DF2, but r²SCAN+rVV10 has a magnetic state that is 1 meV an atom lower, which isn't used.", "method": "Plane-wave PAW DFT. rev-vdW-DF2 made the structures and vibrations, from starts that learned potentials proposed, and r²SCAN+rVV10, optB88-vdW and RPBE are single points on those structures. optB88-vdW is close kin to rev-vdW-DF2, so their agreement shows little, and RPBE has no dispersion, so it binds large fragments too weakly. A star marks what is adsorbed. Each fragment is alone in its cell on a clean face, where a film that grows is crowded and rough. Energies are electronic, with no zero-point energy unless they say so. The slab is Al32Ru32, with its lowest 32 atoms held, in a cell of 1.01 nm² by 25 Å, with a dipole correction. Its k-mesh is 2×2 shifted for structures and 3×3 for energies, which are extrapolated from a Gaussian smearing of 0.2 eV. Each energy had a search for lower electronic states. rev-vdW-DF2's also tested for a magnet, and the other methods have spin only where it found one. Free molecules and solids were relaxed in rev-vdW-DF2 too, in cells and meshes of their own, and each method has one cutoff for them and the slab. Atoms count as bonded within 1.22 times the sum of their covalent radii plus 0.1 Å, and hollows of different stacking aren't told apart. Wavenumbers are with the slab held still, so by the reduced mass the stretch of a bond to one of its atoms is too low, by up to about half where that atom is much the lighter.", "search": "The learned potential PET-MAD relaxed 112 starts, which were made by docking it at random sites. It then tried 96 changes to the lowest. Another learned potential relaxed 144 more starts. DFT relaxed 6 of the proposed structures. Its state came from none of those searches' starts, but from a second search or a saddle's descent.", "known_errors": ["Against 9 binding energies of H, O and small molecules on Ru, Rh and Ir, derived from measurements, the mean absolute error was 0.33 eV (29% of the mean size) in rev-vdW-DF2, 0.49 (43%) in r²SCAN+rVV10, 0.33 (29%) in optB88-vdW and 0.29 (25%) in RPBE. In rev-vdW-DF2, all of them were too strong. RPBE's error is mostly that of NH₃ and two alkanes, which it binds too weakly or not at all. In rev-vdW-DF2, 7 differences between them of over 0.2 eV (0.61 on average) were 25% off, and 100% had the right sign. So rev-vdW-DF2 missed our pass mark (0.2 eV and 25%, with differences under 50% off and 85% right in sign). Trends between faces are barely tested. No measured case had a halogen, a precursor or a large ligand, or was on Mo or a compound.", "In all 26 whole reactions that were checked against tabulated enthalpies (of metal halides, carbonyls and RuO₄), all four methods put the way from the gaseous precursor to the film too far uphill, by a mean 1.6 to 1.9 eV a molecule (47% to 57% of the mean size). Their spread doesn't show this error, and how it's shared among the steps is unknown.", "A random 75 early fragments were searched again, about three times as hard and from another seed. In rev-vdW-DF2 that found a state over 0.1 eV lower (3% of a mean formation energy) in 6 of them, by at most 0.8 eV. The larger ones among them had had about 50 to 65 starts on PET-MAD, where later ones have 112."], "first_starts_that_became_something_else_on_PET-MAD": {"RuH2(PF2)(PF3)* + F*": 15, "RuH(PF3)2* + H*": 13, "RuH(PF2)(PF3)* + F* + H*": 11, "RuH(PF)(PF3)* + 2 F* + H*": 7, "others": 32}, "formation_energy_eV": {"reaction": "Ru(solid) + 6 HF(g) + 2 PH3(g) → RuH2(PF3)2* + 5 H2(g)", "rev-vdW-DF2": -5.54, "r²SCAN+rVV10": -6.4, "optB88-vdW": -5.84, "RPBE": -3.57, "range": "2.83 eV, 53% of their mean size (0.86 eV without RPBE)", "signs": "agree"}, "in_rev-vdW-DF2": {"bonded": "Ru to 1 Al and 2 Ru; P to 1 Ru; H to 1 Ru (×2)", "bonds_to_the_slab_Å": {"Ru1–Al(s)": [2.5], "Ru1–Ru(s)": [2.56, 2.77], "P3–Ru(s)": [2.17], "H10–Ru(s)": [1.72], "H11–Ru(s)": [1.88]}, "own_bonds_Å": {"F2–P3": 1.59, "P3–F4": 1.59, "P3–F5": 1.66, "Ru1–P7": 2.2, "F6–P7": 1.58, "P7–F8": 1.58, "P7–F9": 1.59, "Ru1–H10": 1.85, "Ru1–H11": 1.67}, "bader_charge_e": -0.81, "bader_charges_e": {"Ru1": -0.09, "F2": -0.8, "P3": 2.19, "F4": -0.8, "F5": -0.8, "F6": -0.79, "P7": 2.32, "F8": -0.8, "F9": -0.81}, "work_function_eV": {"clean": 4.91, "with_it": 5.34}, "d_band_centre_of_the_bonded_atoms_when_clean_eV": -0.83, "largest_move_of_a_slab_atom_Å": 0.16, "wavenumbers_cm-1": "25 29 37 45 57 68 82 104 138 189 199 203 204 218 253 339 342 346 351 423 479 491 521 605 766 788 795 817 824 956 1057 1497 1566", "poses_and_their_eV_above_it_on_the_structures_mesh": [["Ru to 1 Al and 2 Ru; P to 1 Ru; H to 1 Ru (×2)", 0.0], ["Ru to 2 Al and 2 Ru; H to 1 Ru (×2)", 0.13], ["Ru to 2 Al and 2 Ru; P to 1 Ru; H to 1 Ru", 0.21], ["Ru to 2 Al and 2 Ru; P to 1 Ru; H to 1 Al and 1 Ru; H to 1 Ru", 0.24], ["Ru to 2 Al and 2 Ru; H to 1 Ru (×2)", 0.24]], "structure_Å": "Ru1 0.00 0.00 2.07; F2 1.40 -4.40 3.20; P3 1.69 -3.15 2.27; F4 2.85 -2.52 3.17; F5 0.50 -2.22 2.96; F6 1.64 0.40 4.83; P7 1.55 0.92 3.34; F8 1.52 2.47 3.64; F9 3.10 0.82 3.01; H10 -1.57 -0.90 1.69; H11 -0.58 1.55 1.82; Al(s) 1.09 -0.90 0.01; Ru(s) 0.17 1.62 0.10; Ru(s) -1.60 -0.86 -0.03; Ru(s) 1.89 -3.33 0.12"}, "notes_on_the_results": {"doubts": ["It has a ligand that touches its Ru only by another atom than the usual P, which is 3.58 Å away.", "It is 0.13 eV higher in rev-vdW-DF2 in the lowest pose found with no bond past the usual limit."]}, "run_times": ["a search for a fragment's poses with the learned potential PET-MAD (75 atoms): 803 s on 16 vCPUs (AMD EPYC).", "relaxations with a learned potential, and not DFT (75 atoms): 24 s on one shared H100.", "rev-vdW-DF2 relaxation of a slab, 7 runs (64 to 75 atoms): 22 to 170 s each on 16 vCPUs (AMD EPYC, Intel Xeon).", "rev-vdW-DF2 single point on a slab, with a search for lower electronic states, 3 runs (64 to 75 atoms): 15 to 615 s each on 16 vCPUs (AMD EPYC, Intel Xeon).", "r²SCAN+rVV10 single point on a slab, with a search for lower electronic states, 2 runs (64 to 75 atoms): 202 to 247 s each on 16 vCPUs (Intel Xeon).", "optB88-vdW single point on a slab, with a search for lower electronic states, 2 runs (64 to 75 atoms): 29 to 72 s each on 16 vCPUs (AMD EPYC, Intel Xeon).", "RPBE single point on a slab, with a search for lower electronic states, 2 runs (64 to 75 atoms): 24 to 44 s each on 16 vCPUs (AMD EPYC, Intel Xeon).", "rev-vdW-DF2 force constants of an adsorbate by finite differences in the DFT code, 2 runs (75 atoms): 288 to 404 s each on 16 vCPUs (AMD EPYC)."]}